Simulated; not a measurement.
{"property": "XPS core-level shifts at a defect", "host": "β-Si₃N₄", "formula": "Si3N4", "space_group": "P6_3/m", "defect": "B on a site of Si next to Hf on a site of Si", "symbol": "B_Si–Hf_Si(-1)", "charge": -1, "series": ["Core-level shifts of Hf in β-Si₃N₄", "Core-level shifts of B in β-Si₃N₄", "Core-level shifts of the host's atoms around a guest on a site of Si next to Hf on a site of Si in β-Si₃N₄"], "method": "Every value is calculated by DFT, and not measured, in the plane-wave PAW program VASP 6.6.1. The cell has 168 sites, on a lattice from r²SCAN in our DFT code, with one mean-value k-point, a cutoff of 410 eV and the PAW files B_GW, Hf_sv_GW, N and Si_GW. The start is the lowest state of this charge in an earlier search of many sites, shapes and spins, in r²SCAN and HSE06. Its relaxation is in the meta-GGA r²SCAN, as a closed shell. That state's bonds, charges and core levels are used to choose at most three atoms, within 5.5 Å of the defect. On that structure, r²SCAN, the screened hybrid HSE06 and the GGA PBEsol give each one's binding energy as the difference of two total energies (ΔSCF), without and with a whole core hole. Its electron leaves the cell, the valence electrons relax, and the atoms and the other core electrons are held. The hole has no spin, and there is no spin–orbit coupling. Such an energy holds a constant of the PAW file, so only its shift is given, from a reference in the same supercell. Our own code aligns each cell with the perfect one by its far atoms' core levels, and takes out the potential of a charged defect's images, as Kumagai and Oba's point charges (Phys. Rev. B 89, 195205) in the crystal's calculated static permittivity. Bader charges are from critic2, with the smooth valence density summed in the whole density's basins, so they can differ from all-electron ones. The warm-ups start from neutral atoms' density, which in a charged cell draws a harmless warning from VASP's mixer (BRMIX).", "definitions": "A positive shift is to a higher binding energy. It's that between two peaks of one sample, with one Fermi level, in the limit of few defects. A defect that moves the Fermi level also moves all the peaks together, which isn't counted. A charged defect's own potential is counted, with no screening by free carriers or by a nearby defect of the other sign. The initial-state part is from the Kohn–Sham core level in the ground state, and the screening part is the rest, which is negative where the electrons screen the hole better than at the reference. The final state is the one that an SCF with a closed shell reached, and there are no satellites, widths or intensities. Few atoms lie beside a dilute defect, so a shift doesn't show that its peak could be seen. A small v is a vacancy.", "lab_check": "This method missed its lab check, whose mark was a mean miss of 25%. On 36 shifts of a host's atom with one or two known bonds changed, r²SCAN's mean miss was 0.63 eV, or 56% of the measured shifts' mean size (59% in HSE06 and 52% in PBEsol). Of the 34 that were measured at 0.3 eV or more, it gave 33 the right sign and 1 almost no shift, but it gave the smaller shift of Si–H in silicon the wrong sign. All are lines of O, C, Si, Ge or As, so no metal's line was checked, and none was measured at a lone defect in a bulk crystal. They are of the same bond at a surface, at an interface or in a film, where its strain, screening and charge differ. Our shift was too large in 13 of the 14 where our defect was charged (mostly O–H), and too small in 15 of the 22 where it was neutral. On 6 shifts between two forms of a guest, mostly in heavily doped or implanted samples, r²SCAN's mean miss was 2.55 eV (89%), with every sign right. Most of that miss is from two shifts in SiO₂ between forms of opposite charge, which it made about 2.5 times too large.", "known_error": "In our tests in r²SCAN, a cell about twice as large moved 35 shifts at 16 charged defects by a mean 0.02 eV (1.5% of their mean size) and at most 0.08, and 12 shifts at 6 neutral ones by a mean 0.04 eV (6%) and at most 0.15, at a deep defect in silicon. A cutoff of 600 eV with harder PAW files for the light elements moved 20 shifts by a mean 0.01 eV (0.7%). Like atoms' core levels in the perfect cells differ by up to 0.04 eV, and mostly by under 0.01, so a shift of under 0.1 eV means little. Searching 61 defects again, with three times the random moves, found a lower state at 7 of their 183 stable charges (4%).", "notes": ["In our tests on a few gas molecules, this PAW file for Hf, with its frozen core, made Hf 4f shifts from the HfO₂ molecule's line about 0.3 eV (19%) larger than all-electron ΔSCF's in PySCF.", "In our test on one pair of gas molecules, the frozen core of this PAW file for B made the B 1s shift 7% larger than all-electron ΔSCF's in PySCF."], "lines": [{"line": "Hf 4f", "atom": "Hf1", "which": "the defect's own Hf", "neighbours_in_r²SCAN": "5 N at 1.97 to 2.60 Å", "Bader_charge_in_r²SCAN_e": 2.32, "against": "the line of Hf_Si(0) in the same crystal", "shift_eV": {"r²SCAN": -0.57, "HSE06": -0.58, "PBEsol": -0.56}, "agreement_between_methods": "The three methods agree on the sign. They span 0.02 eV, or 4% of their mean size.", "parts_in_r²SCAN_eV": {"initial_state": -0.55, "screening": -0.02}, "alignment_and_images_included_in_r²SCAN_eV": -0.5, "reference_sites_in_r²SCAN": [{"neighbours": "5 N at 1.98 to 2.85 Å", "Bader_charge_e": 2.3}]}, {"line": "B 1s", "atom": "B2", "which": "the defect's own B", "neighbours_in_r²SCAN": "4 N at 1.52 to 1.77 Å", "Bader_charge_in_r²SCAN_e": 2.23, "against": "the line of B_Si(-1) in the same crystal", "shift_eV": {"r²SCAN": -0.02, "HSE06": -0.01, "PBEsol": -0.04}, "agreement_between_methods": "The three methods agree that it's within 0.1 eV of zero. They span 0.03 eV.", "parts_in_r²SCAN_eV": {"initial_state": 0.0, "screening": -0.02}, "alignment_and_images_included_in_r²SCAN_eV": 0.08, "reference_sites_in_r²SCAN": [{"neighbours": "4 N at 1.60 to 1.62 Å", "Bader_charge_e": 2.23}]}, {"line": "N 1s", "atom": "N3", "which": "the N whose bonds the defect changes most, or one of several such, which is on or near a site of its own, 1.5 Å from the nearest part of the defect", "neighbours_in_r²SCAN": "1 B at 1.52 Å, 1 Si at 1.67 Å and 1 Hf at 1.97 Å", "Bader_charge_in_r²SCAN_e": -2.06, "against": "the line of N on the same kind of site in the perfect crystal", "shift_eV": {"r²SCAN": -1.74, "HSE06": -1.74, "PBEsol": -1.65}, "shift_from_the_mean_line_of_all_its_sites_eV": {"r²SCAN": -2.04, "HSE06": -2.04, "PBEsol": -1.94}, "agreement_between_methods": "The three methods agree on the sign. They span 0.09 eV, or 5% of their mean size.", "parts_in_r²SCAN_eV": {"initial_state": -1.5, "screening": -0.24}, "alignment_and_images_included_in_r²SCAN_eV": -0.43, "reference_sites_in_r²SCAN": [{"share": 0.75, "neighbours": "3 Si at 1.73 to 1.74 Å", "Bader_charge_e": -2.31, "shift_from_the_mean_eV": 0.1}, {"is_this_atom's": true, "share": 0.25, "neighbours": "3 Si at 1.73 Å", "Bader_charge_e": -2.31, "shift_from_the_mean_eV": -0.3}]}], "structure_in_r²SCAN": {"shape": "One Hf lies 0.30 Å from a 4-fold site of Si, with 5 N at 1.97 to 2.60 Å. One B lies on a 4-fold site of Si, with 4 N at 1.52 to 1.77 Å. Those two atoms are 2.84 Å apart.", "largest_force_eV_per_Å": 0.02, "triplet_above_the_closed_shell_at_this_structure_and_k_point_eV": 4.32, "nearest_and_most_shifted_atoms": {"columns": "atom, x, y and z (Å from the defect's middle), Bader charge (e), and initial-state shift (eV; B 1s, Hf 4f, N 1s and Si 2p) from its own site in the perfect crystal, or for one of the defect's own atoms from its reference", "rows": ["Hf1 0.440 -1.351 0.000 +2.32 -0.55", "B2 -0.439 1.352 0.001 +2.23 +0.00", "N3 0.859 0.570 0.001 -2.06 -1.50", "N4 -0.581 2.155 1.360 -2.26 -0.81", "N5 -0.581 2.155 -1.361 -2.26 -0.81", "N6 -1.710 0.113 0.001 -2.21 -0.36", "N7 -0.272 -2.097 -1.716 -2.14 -1.23", "N8 -0.273 -2.096 1.715 -2.14 -1.23", "N9 2.297 -2.245 -0.001 -2.15 -0.85", "Si10 -0.505 1.229 2.823 +3.07 -0.52", "Si11 -0.505 1.229 -2.824 +3.07 -0.52", "Si12 -0.710 3.864 1.422 +3.08 -0.62", "Si13 -0.712 3.864 -1.431 +3.08 -0.61", "Si14 2.480 0.987 0.009 +3.08 -0.84", "Si15 0.654 -1.554 3.007 +3.09 -0.67", "Si16 0.655 -1.556 -3.008 +3.09 -0.67", "N17 2.440 2.701 0.013 -2.32 -0.81"]}, "references": {"B_Si(-1)": "One B lies on a 4-fold site of Si, with 4 N at 1.60 to 1.62 Å.", "Hf_Si(0)": "One Hf lies on a 4-fold site of Si, with 5 N at 1.98 to 2.85 Å."}, "primitive_cell_Å": ["0.0000 0.0000 -2.9061", "3.8027 -6.5865 0.0000", "-7.6055 0.0000 0.0000"], "supercell_matrix": [[0, 2, 1], [0, 1, -1], [-4, -1, 0]], "nearest_image_Å": 13.2}, "run_times": ["r²SCAN relaxation in VASP, with core levels and a triplet's single point, 3 runs (168 atoms): 580 to 732 s each on 16 vCPUs (AMD EPYC).", "r²SCAN relaxation of the perfect cell in VASP, with core levels and Bader charges (168 atoms): 447 s on 16 vCPUs (AMD EPYC).", "r²SCAN single point in VASP, and its Bader charges in critic2, 4 runs (168 atoms): 252 to 325 s each on 16 vCPUs (AMD EPYC, Intel Xeon).", "r²SCAN single points without a core hole and with each, in VASP, from a semilocal warm-up, 4 runs (168 atoms): 383 to 808 s each on 16 vCPUs (AMD EPYC, Intel Xeon).", "HSE06 single point without a core hole, in VASP, from a semilocal warm-up, 4 runs (168 atoms): 684 to 1,294 s each on 16 vCPUs (AMD EPYC, Intel Xeon).", "HSE06 single point with a core hole, in VASP, from a semilocal warm-up, 7 runs (168 atoms): 555 to 886 s each on 16 vCPUs (AMD EPYC, Intel Xeon).", "PBEsol single points without a core hole and with each, in VASP, from a semilocal warm-up, 4 runs (168 atoms): 235 to 608 s each on 16 vCPUs (AMD EPYC, Intel Xeon).", "PBEsol single point without a core hole, in VASP, from a semilocal warm-up (168 atoms): 168 s on 16 vCPUs (AMD EPYC)."]}